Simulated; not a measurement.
{"formula": "Ag2HgGeTe4", "space_group": "I-4", "property": "dielectric response", "method": {"name": "r²SCAN perturbation theory for the field, and r²SCAN+rVV10 finite displacements for the vibrations, at 0 K", "program": "dft", "known_error": "In our tests against measurements, in r²SCAN, electronic permittivities were typically 5% off (81 crystals)."}, "notes": ["The remaining notes are on the crystal's structure and ground state.", "r²SCAN+rVV10 puts Cu's and Ag's filled d levels too high, so such a compound's gap is typically 0.6 to 1.1 eV too narrow, and can close.", "With spin–orbit coupling a gap in r²SCAN+rVV10 is usually too narrow, so it needn't be nearer the real one than the gap without."], "caution": "Some of these results are doubtful; see the notes after them.", "values": {"static_permittivity": null, "electronic_permittivity": null, "ionic_permittivity": null, "refractive_index": null, "principal_refractive_indices": null, "birefringence": null, "reflectance_below_the_gap": null, "electronic_polarisability_Å3_per_formula_unit": null, "static_permittivity_tensor": null, "electronic_permittivity_tensor": null, "born_charges_e": null, "infrared_active_frequencies_cm-1": null, "permittivity_that_each_adds": null, "other_optical_frequencies_cm-1": null, "highest_polar_longitudinal_frequency_cm-1": null}, "structure": {"cell": {"a": 6.38, "c": 12.457}, "sites": [["Ag", "2a", 0, 0, 0], ["Ag", "2c", 0, 0.5, 0.25], ["Hg", "2b", 0, 0, 0.5], ["Ge", "2d", 0, 0.5, 0.75], ["Te", "8g", 0.2333, 0.2568, 0.8696]], "relaxed_in": "r²SCAN+rVV10", "starting_structure": "a calculated one, made by putting other elements into a structure from the Materials Project or the Crystallography Open Database and relaxing it with the learned potential PET-OMat"}, "ground_state": {"method": "r²SCAN+rVV10", "program": "dft", "energy_above_hull_meV_per_atom": 7, "magnetic_order": "none"}, "notes_on_the_results": {"notes": ["The numbers that follow are only as calculated, and are too unsure to count as results. In r²SCAN+rVV10 the least direct gap is only 0.10 eV, under our limit of 0.3 eV, below which the response to a field may not be converged.", "Electronic permittivity ε∞, with the ions held: 14.89 in the plane of a and b and 15.96 along c, with a mean of 15.24. Well below the gap and above the vibrations, the mean gives a refractive index of 3.904, and the birefringence is 0.137, with the higher index for a field along c. The least direct gap is only 0.10 eV in r²SCAN, whose gaps are usually too narrow, so the electronic permittivity and the figures that follow from it may be too large. In our tests r²SCAN's ε∞ was 7% above measurement in GaAs, but 29% in Cu₂O, whose band edge has d states.", "Born charges in e, as means over directions: Ag1 +1.20, Ag2 +1.23, Hg +2.90, Ge +2.48, Te −1.95 (principal values −2.79, −1.66 and −1.41).", "Static permittivity, with the ions free and the cell held: 20.3 in the plane of a and b and 20.2 along c, with a mean of 20.3. Of the 5.01 that the ions add to the mean permittivity, 1.29 comes from the vibration at 15 cm⁻¹ (kinetic energy 40% Ag, 36% Te and 23% Hg), 0.76 from that at 45 cm⁻¹ (36% Te, 26% Ag, 26% Hg and 12% Ge) and 0.57 from that at 30 cm⁻¹ (46% Hg, 29% Ag and 25% Te). The polar vibrations' mean frequency, weighted by what each adds and taken over inverse squares, is 28 cm⁻¹.", "Optical vibrations at Γ, without the longitudinal shift, in cm⁻¹: 15* (×2), 30*, 45* (×2), 56*, 101* (×2), 106*, 122, 123, 127*, 132* (×2), 138* (×2), 138, 155*, 211* (×2), 212*. Those marked * are infrared-active. The lowest optical vibration's kinetic energy is 40% Ag, 36% Te and 23% Hg, and the highest one's 73% Ge and 26% Te. With the field that a long polar wave brings, the highest frequency in any direction is 217 cm⁻¹.", "The lowest frequency is too near zero to tell whether the crystal would distort, since for such a vibration a real one under 20 cm⁻¹ can't be told from an imaginary one.", "Spin–orbit coupling closes the gap in r²SCAN+rVV10, so these values, which leave it out, may be far off."]}, "run_times": {"this_property": ["r²SCAN+rVV10 finite-difference Γ-point phonons with their ground state, 2 runs (8 atoms): 2.4 min (144 k-points) and 7.0 min (600 k-points) on 16 vCPUs (AMD EPYC).", "r²SCAN DFPT permittivity and Born charges with their ground state (8 atoms, 144 k-points, 7×7×7 k-mesh for the density and further k-points of its own for the field's response): 1.8 min on 16 vCPUs (AMD EPYC).", "Together these used 3.0 vCPU-hours."]}}